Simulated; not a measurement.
{"film": "silicon-rich hydrogenated amorphous silicon nitride (SiN:H) with 13% H", "guest": "Re", "charge": "0", "method": "Plane-wave PAW DFT in our DFT code, at Γ, in fixed periodic cells with one added atom of the guest. Many starts were proposed by a learned potential, and r²SCAN found every structure here, with a cutoff of 330 eV, coarse grids and a held total spin. Energies are single points at those structures, with a free spin and the program's search for lower electronic states, in r²SCAN, r²SCAN+rVV10 and PBEsol at 570 eV, and in HSE06 and DD-PBE0 at 510 eV. (The cutoffs are smooth, and the program's warnings quote their upper ends, 10% higher.) Another method may prefer another site, spin or path than r²SCAN's. DD-PBE0 is PBE0 with 1/ε∞ of exact exchange, here 0.25. A full shell with a wide gap was tested for a magnetic state only in r²SCAN. There is no spin–orbit coupling, and no thermal or zero-point term. A cell's highest filled and lowest empty Kohn–Sham levels are given where they lie at the guest, shifted for its images, which can put them outside the gap.", "cells": "The film is modelled by 5 periodic cells, with no surface, which were chosen from 12 for a low energy and a wide gap. Each was built from chosen groups, with no dangling bond, by Wooten, Winer and Weaire's bond switching on our own rough springs, at a chosen 2.6 g/cm³, so its chemistry is assumed, and a deposited film has more defects. The learned potential PET-MAD-S 1.6 then relaxed each, with or without a brief anneal, and kept whichever of 50 or more local disturbances lowered it, and r²SCAN+rVV10 relaxed it to zero stress. This record uses 2 of them.", "check_against_measurements": "This film and charge haven't been checked. In the method's main check, which it missed, singly charged ions' barriers in SiO₂ and As₂Se₃ were about a quarter too low. Six looser comparisons were from 56% too low to 31% too high, and four disputed or doubtful measurements were missed by factors of 2 to 9.", "known_errors": "Cells' barriers scatter by a median 21% of their mean. A missed chain leaves a barrier too high, and a missed site too low. Searched twice as hard from another seed, 11 barriers under 2.8 eV moved by a mean of 7% (37% at worst). Higher ones are usually too high: 11 moved by a mean of 12% (39% at worst), mostly downwards. The RPA, at r²SCAN's structures, differed from 113 full shells' barriers by a mean of 4%, and VASP's r²SCAN from 14 barriers by 1%. In cells four times as large, 9 barriers at charge +1 moved by a mean of 1.4%, and 3 other saddles weren't found again. Real films have rarer and deeper traps, and other defects, than a few small cells do.", "film_alone": {"atoms_in_a_cell": {"Si": 52, "N": 56, "H": 16}, "density_g_per_cm3": 2.63, "r²SCAN_permittivity_at_Γ_as_a_median_of_three_cells": {"static": 7.06, "optical": 4.07}, "gap_at_Γ_eV": {"r²SCAN": 2.62, "r²SCAN+rVV10": 2.59, "PBEsol": 2.21, "HSE06": 3.29, "DD-PBE0": 4.03}, "flaws_summed_over_these_cells": {"Si with 3 bonds": 2}}, "definitions": "A cell's barrier is the highest top on the lowest chain of hops found that takes the guest from its lowest site to a site at least 10 Å away, and counts from the lowest site. The search, in r²SCAN, pulled the guest from the low sites in many directions, ran elastic bands between some of them, converged the saddles that mattered, and relaxed to both sides of each. The other methods were run only at the first site and r²SCAN's one or two highest tops, so they can miss their own highest. It's that atom's own barrier, with no field and no other defect. The charge is the whole cell's, and the barrier has no correction for its images. The film's strain energy is that of its atoms as they stand, with the guest taken away, over the untouched film. Its lasting change compares the last site with the first, each emptied and relaxed. Two of the film's atoms count as bonded up to 0.33 Å over their covalent radii's sum, unless both are Si, Ge, B or P and they share two or more N, O or C neighbours. A bond is listed as broken or made only if their distance also changes by over 0.5 Å, and a metal's contacts with metals, Si or Ge aren't listed.", "this_charge's_mean_energy_over_the_stablest_at_mid-gap_eV": {"r²SCAN": 0.0, "HSE06": 0.0}, "methods_spread_percent_of_r²SCAN's": 4, "methods_agree_on_the_cells'_order": true, "by_cell": {"cell 1": {"search": "9 paths that a learned potential proposed, 260 pulls (97 of them drawing together atoms of the film that had lost a bond) and 13 bands met 228 sites and 33 converged saddles, in 15,885 force calls, of which the last 7,853 gained little or nothing.", "r²SCAN": {"lowest_site": {"film's_bonds_changed": {"broken": {"Si–H": 4}, "made": {"Si–H": 1}}, "neighbours_Å": "H 1.63, H 1.68, H 1.69, H 1.89, N 2.32, Si 2.55, Si 2.57", "cell's_moment_μB": 1.0, "guest's_Hirshfeld_moment_μB": 0.69, "lowest_empty_level": {"over_the_film's_valence_edge_eV": 1.4, "share_on_the_guest": 0.44}, "film's_strain_energy_eV": 9.07, "atoms_within_3.6_Å_of_the_guest_xyz": "H 1.53 -0.45 0.34; H 1.06 0.47 -1.22; H 0.09 -0.56 1.58; H -1.44 0.73 0.98; N -1.79 -1.37 -0.52; Si 0.70 -2.22 -1.04; Si -0.33 2.09 -1.45; Si 1.10 1.82 1.44; H -2.65 -0.84 -0.35; Si -1.69 2.28 0.75; N -0.27 2.97 1.41; N -1.96 2.53 -0.92; N -0.13 -3.33 0.18; H 0.61 3.16 -1.01; N -0.14 -2.17 -2.59; Si -1.77 -1.88 -2.28; Si -1.81 -2.97 0.43"}, "highest_top": {"distance_from_the_lowest_site_Å": 7.9, "film's_bonds_changed_since_then": {"broken": {"Si–N": 2, "Si–Si": 1, "Si–H": 1}, "made": {"Si–H": 4}}, "neighbours_Å": "N 1.88, Si 2.24, Si 2.25, N 2.40, Si 2.43, N 2.68", "cell's_moment_μB": 1.0, "guest's_Hirshfeld_moment_μB": 0.62, "highest_filled_level": {"over_the_film's_valence_edge_eV": 0.73, "share_on_the_guest": 0.1}, "lowest_empty_level": {"over_the_film's_valence_edge_eV": 1.92, "share_on_the_guest": 0.46}, "film's_strain_energy_eV": 8.84, "atoms_within_3.6_Å_of_the_guest_xyz": "N 0.43 1.74 0.57; Si 0.99 -0.67 1.89; Si -2.20 0.35 0.35; Si 1.13 1.76 -0.95; N 0.75 -2.16 0.74; Si -0.88 0.15 -2.26; N -1.01 -1.59 -1.90; N 2.52 0.76 -1.16; Si -2.37 -1.66 -0.77; N 2.63 -0.03 1.71; N -2.42 2.03 -0.23; H 0.20 1.20 3.02; Si 3.33 -0.17 0.15; N -2.09 -2.52 0.70; Si -0.61 -3.20 1.07"}, "hops": [{"top_eV": 1.0, "neighbours_at_the_top_Å": "H 1.63, H 1.65, H 1.69, H 1.75, H 1.81, N 2.38, Si 2.54", "next_site_eV": 0.31, "neighbours_there_Å": "H 1.62, H 1.66, H 1.67, H 1.70, Si 2.34, Si 2.53, N 2.56", "guest_moves_Å": 0.4, "film's_largest_move_Å": 2.2, "lesser_sites_passed": 4}, {"top_eV": 5.52, "top_is": "the highest point of a pull or a band, as no saddle converged", "neighbours_at_the_top_Å": "H 1.58, H 1.64, N 2.30, Si 2.43, N 2.52, Si 2.59", "next_site_eV": 0.77, "neighbours_there_Å": "H 1.63, H 1.66, Si 2.32, Si 2.40, N 2.40, N 2.42", "guest_moves_Å": 5.6, "film's_largest_move_Å": 5.7, "lesser_sites_passed": 3}, {"top_eV": 4.91, "neighbours_at_the_top_Å": "N 2.15, N 2.21, Si 2.24, Si 2.24, N 2.36, N 2.39, Si 2.40, Si 2.63", "next_site_eV": 3.38, "neighbours_there_Å": "N 2.01, N 2.25, N 2.26, Si 2.29, Si 2.29, Si 2.30, Si 2.35", "guest_moves_Å": 2.9, "film's_largest_move_Å": 1.6}, {"neighbours_at_the_top_Å": "N 1.88, Si 2.24, Si 2.25, N 2.40, Si 2.43, N 2.68", "next_site_eV": 3.1, "neighbours_there_Å": "N 1.86, N 2.15, Si 2.27, Si 2.40, Si 2.45, Si 2.57", "guest_moves_Å": 2.3, "film's_largest_move_Å": 1.7, "lesser_sites_passed": 1}, {"top_eV": 4.01, "neighbours_at_the_top_Å": "N 1.82, H 2.14, N 2.28, Si 2.40, Si 2.42", "next_site_eV": 1.42, "neighbours_there_Å": "H 1.68, N 1.77, Si 2.42, Si 2.42, N 2.53", "guest_moves_Å": 1.6, "film's_largest_move_Å": 0.9}, {"top_eV": 2.08, "neighbours_at_the_top_Å": "H 1.68, N 1.93, N 2.26, Si 2.41, Si 2.44, N 2.75", "next_site_eV": 2.05, "neighbours_there_Å": "H 1.67, N 1.98, N 2.23, Si 2.40, N 2.70", "guest_moves_Å": 0.4, "film's_largest_move_Å": 1.2}], "film's_bonds_changed_at_the_end": {"broken": {"Si–H": 2, "Si–N": 1}, "made": {"Si–H": 4}}, "lasting_change_in_the_film_eV": 0.19}}, "cell 2": {"search": "6 paths that a learned potential proposed, 303 pulls (65 of them drawing together atoms of the film that had lost a bond) and 15 bands met 217 sites and 25 converged saddles, in 18,227 force calls, of which the last 8,793 gained little or nothing.", "r²SCAN": {"lowest_site": {"film's_bonds_changed": {"broken": {"Si–Si": 1, "Si–N": 1}}, "neighbours_Å": "H 1.76, H 1.78, N 2.17, Si 2.27, Si 2.34, Si 2.41, Si 2.54", "cell's_moment_μB": 1.0, "guest's_Hirshfeld_moment_μB": 0.12, "highest_filled_level": {"over_the_film's_valence_edge_eV": 0.76, "share_on_the_guest": 0.1}, "lowest_empty_level": {"over_the_film's_valence_edge_eV": 1.98, "share_on_the_guest": 0.12}, "film's_strain_energy_eV": 4.17, "atoms_within_3.6_Å_of_the_guest_xyz": "H -0.90 0.27 -1.49; H -0.73 1.60 0.26; N 1.62 1.00 -1.04; Si -1.91 -0.99 -0.73; Si -0.10 1.37 1.82; Si 1.61 -1.49 0.82; Si -0.81 -1.61 1.60; Si 0.44 -2.10 -1.37; Si 2.15 2.12 0.12; Si 1.47 0.44 -2.65; N 0.61 -2.63 1.64; N -1.35 -2.47 -1.46; N 1.30 2.33 1.72; N 0.96 -1.26 -2.80"}, "highest_top": {"distance_from_the_lowest_site_Å": 8.3, "film's_bonds_changed_since_then": {"broken": {"Si–H": 2, "Si–Si": 2, "Si–N": 1}, "made": {"Si–Si": 1, "Si–N": 2, "Si–H": 4}}, "neighbours_Å": "Si 2.25, N 2.25, Si 2.28, Si 2.39, Si 2.39, Si 2.47, Si 2.55", "cell's_moment_μB": 1.0, "guest's_Hirshfeld_moment_μB": 0.43, "lowest_empty_level": {"over_the_film's_valence_edge_eV": 1.7, "share_on_the_guest": 0.33}, "film's_strain_energy_eV": 6.65, "atoms_within_3.6_Å_of_the_guest_xyz": "Si -0.03 -1.00 -2.01; N 1.05 -1.79 -0.87; Si -1.28 -0.52 1.81; Si 0.65 -2.15 0.80; Si -0.36 1.89 -1.42; Si 1.24 1.88 1.02; Si -2.33 -0.84 -0.59; N 0.52 0.61 -2.52; N -1.90 1.13 1.84; H 2.07 -1.77 -1.03; N 2.72 0.98 0.82; N -2.43 -1.52 1.03; Si 1.98 1.46 -2.18; N 0.56 1.91 2.62; N 2.08 -1.96 1.75; Si 3.09 -0.74 1.07; H 1.09 2.72 -1.70; H -0.89 -0.93 3.17; N -3.38 0.58 -0.55"}, "hops": [{"top_eV": 3.96, "top_is": "the highest point of a pull or a band, as no saddle converged", "neighbours_at_the_top_Å": "H 1.59, H 1.79, Si 2.23, Si 2.26", "next_site_eV": 1.96, "neighbours_there_Å": "H 1.70, H 1.73, H 1.75, Si 2.23, Si 2.36, Si 2.39, N 2.46", "guest_moves_Å": 2.1, "film's_largest_move_Å": 3.3}, {"top_eV": 5.68, "top_is": "the highest point of a pull or a band, as no saddle converged", "neighbours_at_the_top_Å": "H 1.59, H 1.71, H 1.81, Si 2.21", "next_site_eV": 2.84, "neighbours_there_Å": "H 1.59, H 1.67, H 1.69, H 2.06, Si 2.36, Si 2.61", "guest_moves_Å": 3.0, "film's_largest_move_Å": 3.1, "lesser_sites_passed": 3}, {"top_eV": 4.5, "top_is": "the highest point of a pull or a band, as no saddle converged", "neighbours_at_the_top_Å": "H 1.60, H 1.60, H 1.68, N 2.30", "next_site_eV": 3.16, "neighbours_there_Å": "H 1.62, H 1.63, H 1.67, N 2.24, Si 2.26, N 2.43", "guest_moves_Å": 1.6, "film's_largest_move_Å": 2.5, "lesser_sites_passed": 1}, {"top_eV": 6.35, "neighbours_at_the_top_Å": "H 1.62, H 1.83, N 2.17, N 2.26, N 2.28, Si 2.54, N 2.67", "next_site_eV": 4.84, "neighbours_there_Å": "H 1.63, N 2.10, N 2.22, Si 2.23, Si 2.27, N 2.35, Si 2.35", "guest_moves_Å": 3.7, "film's_largest_move_Å": 3.2, "lesser_sites_passed": 7}, {"top_eV": 7.28, "neighbours_at_the_top_Å": "Si 2.25, N 2.25, Si 2.28, Si 2.39, Si 2.39, Si 2.47, Si 2.55", "next_site_eV": 5.04, "neighbours_there_Å": "N 2.12, N 2.27, Si 2.35, Si 2.37, Si 2.43, Si 2.48, Si 2.58", "guest_moves_Å": 3.5, "film's_largest_move_Å": 1.9, "lesser_sites_passed": 6}, {"top_eV": 6.78, "top_is": "the highest point of a pull or a band, as no saddle converged", "neighbours_at_the_top_Å": "N 2.12, N 2.26, Si 2.26, Si 2.33, N 2.42, Si 2.42, Si 2.93", "next_site_eV": 4.67, "neighbours_there_Å": "N 1.82, N 2.06, N 2.40, Si 2.46, Si 2.56", "guest_moves_Å": 1.1, "film's_largest_move_Å": 1.5}], "film's_bonds_changed_at_the_end": {"broken": {"Si–H": 2, "Si–Si": 2, "Si–N": 4}, "made": {"Si–Si": 4, "Si–N": 3, "Si–H": 3}}, "lasting_change_in_the_film_eV": 5.13}}}, "doubts": ["Some of these results are doubtful; see the notes after them."], "notes_on_the_results": {"doubts": ["In cell 2 the guest leaves the film damaged, so a lower way probably exists, which may be a collective one."]}, "run_times": ["further relaxations at one charge, in r²SCAN at the searches' cutoff, in our DFT code, 2 runs (125 atoms): 152 to 176 s each on one H100.", "a stretch of the search for hops, in r²SCAN at the searches' cutoff, in our DFT code, 4 runs (125 atoms): 967 to 2,467 s each on one H100.", "searches for saddles and their ends with a learned potential, and not DFT, 4 runs (125 atoms): 689 to 928 s each on one shared H100.", "saddles from proposed paths, in r²SCAN at the searches' cutoff, in our DFT code, 2 runs (125 atoms): 502 to 567 s each on one H100.", "single points in r²SCAN, with the search for lower states, in our DFT code, 8 runs (124 to 125 atoms): 46 to 784 s each on 8 vCPUs (AMD EPYC 9755).", "single points in r²SCAN, then r²SCAN+rVV10, then PBEsol, with the search for lower states, in our DFT code, 5 runs (125 atoms): 172 to 361 s each on 8 vCPUs (AMD EPYC 9755).", "single points in HSE06, then DD-PBE0, with the search for lower states, in our DFT code, 5 runs (125 atoms): 22 to 43 s each on one H100.", "relaxations of the film with the guest taken out, in r²SCAN at the searches' cutoff, in our DFT code, 2 runs (124 atoms): 249 to 258 s each on 4 vCPUs (AMD EPYC 9755).", "bands that could complete a lower chain, in r²SCAN at the searches' cutoff, in our DFT code (125 atoms): 199 s on one H100."]}